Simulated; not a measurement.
{"formula": "La3Sn2Ge2", "space_group": "Immm", "property": "relaxed structure and formation energy", "method": {"name": "r²SCAN", "program": "dft", "known_error": "On alloys and other crystals with few anions or none in our tests, it missed measured formation enthalpies by 0.05 eV per atom and volumes by 1.5% on average. Its competing phases and elements may have used any of our builds. Put on one zero, their energies agreed within 0.13 meV per atom in nine of ten, but about one magnetic run in fifty ended in another state."}, "notes": ["A learned potential took the relaxation's first steps, and DFT finished it. No distortion of lower symmetry was looked for, except any that an order of spins or orbitals brings, so the crystal may be unstable against one.", "The values with spin–orbit coupling rest on a further run, with no atom moved. All the others leave it out.", "The hull is built from a list of measured and predicted phases of these elements, in the same method. Most of those were relaxed by a learned potential and then loosely by DFT, which in a few left the potential's cell as it was.", "The states at the Fermi level are averaged over about 0.1 eV.", "A label such as La1 counts that element's sites, in the structure's order.", "The formation energy is relative to double hcp La, grey Sn and diamond Ge.", "Our list of phases has no other structure of this formula, so none was compared.", "r²SCAN puts grey tin, the reference for Sn, about 0.1 eV per atom too far below white tin, the metal (against the real difference in Mehl et al., arXiv:2010.07168). So a metal's formation energy can be about 0.1 eV too high for each Sn atom, as our fit to measured intermetallics also finds, with a wide scatter. That changes its energy above the hull only where elemental Sn is a competing phase."], "structure": {"cell": {"a": 4.414, "b": 4.676, "c": 19.414}, "sites": [["La", "2a", 0, 0, 0], ["La", "4j", 0.5, 0, 0.1769], ["Sn", "4j", 0.5, 0, 0.3482], ["Ge", "4i", 0, 0, 0.4369]], "relaxed_in": "r²SCAN", "before_relaxation": {"source": "a calculated one from the Alexandria database", "space_group": "Immm", "cell": {"a": 4.43, "b": 4.675, "c": 19.421}, "sites": [["La", "2a", 0, 0, 0], ["La", "4j", 0.5, 0, 0.177], ["Sn", "4j", 0.5, 0, 0.3474], ["Ge", "4i", 0, 0, 0.4363]]}}, "values": {"formation_energy_eV_per_atom": -0.807, "energy_above_hull_meV_per_atom": 78, "cohesive_energy_eV_per_atom": 4.53, "band_gap_eV": 0.0, "states_at_fermi_level_per_eV_per_atom": 0.46, "unenhanced_sommerfeld_coefficient_mJ_per_K2_per_mol_of_atoms": 1.08, "density_g_per_cm3": 6.63, "volume_Å3_per_atom": 28.62, "magnetic_order": "none", "formation_energy_with_spin_orbit_eV_per_atom": -0.81, "band_gap_with_spin_orbit_eV": 0.0, "states_at_fermi_level_with_spin_orbit_per_eV_per_atom": 0.46, "dimensions_of_bonding": 3, "is_polar": false, "nearest_neighbours_Å": {"Ge–Ge": 2.45, "Sn–Ge": 2.8, "La–Ge": 3.22}, "neighbours": {"La1": "8 Ge at 3.44 Å, 4 Sn at 3.76 Å and 4 La at 4.08 Å", "La2": "2 Ge at 3.22 Å, 5 Sn (4 at 3.25 and 1 at 3.33 Å) and 2 La at 4.08 Å", "Sn": "2 Ge at 2.80 Å (104° apart) and 7 La (4 at 3.25, 1 at 3.33 and 2 at 3.76 Å)", "Ge": "1 Ge at 2.45 Å, 2 Sn at 2.80 Å and 6 La (2 at 3.22 and 4 at 3.44 Å)"}, "lowest_mixture_of_other_formulas": [{"formula": "La2SnGe2", "space_group": "P4/mbm", "share_of_atoms": 0.714, "formation_energy_eV_per_atom": -0.87, "structure_is_from": "OQMD"}, {"formula": "LaSn", "space_group": "Cmcm", "share_of_atoms": 0.286, "formation_energy_eV_per_atom": -0.919, "structure_is_from": "the Materials Project"}], "energy_above_that_mixture_meV_per_atom": 78}, "notes_on_the_results": {"notes": ["No lower state came from starting with parallel or opposed spins."]}, "run_times": {"relaxation_and_ground_state": ["The learned potential PET-MAD, first guess at the structure, which DFT may not use (7 atoms): 11 s on 4 vCPUs (AMD EPYC).", "r²SCAN single point, 11 runs: from 4 s (7 atoms, 160 k-points, light settings) to 55 s (14 atoms, 80 k-points, spin-polarised, light settings) on 4 vCPUs, summing to 3.5 min.", "r²SCAN single point, 2 runs (14 atoms, spin-polarised, light settings): 9 s (120 k-points) and 25 s (100 k-points) on 16 vCPUs.", "r²SCAN relaxation (7 atoms, 200 k-points, 6 steps): 18 s on 16 vCPUs (Intel Xeon).", "r²SCAN single point with band energies (7 atoms, 243 k-points, bands at 220 k-points): 15 s on 16 vCPUs (Intel Xeon).", "r²SCAN single point with density of states (7 atoms, 144 k-points, 1,152-point k-mesh for the density of states): 12 s on 16 vCPUs (Intel Xeon).", "r²SCAN+SOC single point with density of states (7 atoms, 144 k-points, 1,152-point k-mesh for the density of states): 24 s on 16 vCPUs (AMD EPYC).", "Together these used 42 vCPU-minutes."]}}